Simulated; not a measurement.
{"film": "amorphous In–Ga–Zn oxide (In:Ga:Zn = 5:1:6)", "atoms_in_a_cell": {"In": 30, "Ga": 6, "Zn": 36, "O": 90}, "method": "Plane-wave PAW calculations in our DFT code, on periodic amorphous cells of about 72 metal atoms, which a learned potential quenched and r²SCAN relaxed. The other methods are single points there, and the nuclei are at rest. DD-PBE0 has 1/ε∞ of exact exchange, and HISS is a double range-separated hybrid. DD-RSH-CAM has Thomas and Fermi's range here, counting the d shells, which isn't fitted to ε(q) as the published method's is. In the gaps that share is 0.256 and that range 1.28 Å⁻¹, while for ε∞ DD-PBE0's share is 1.11 over r²SCAN's ε∞ of the cell. The structures are from the one k-point (¼, ¼, ¼), and the levels and masses from a 2×2×2 mesh that includes Γ. Permittivities are by perturbation theory, with the field on a shifted 2×2×2 mesh. The middle of the smooth cutoff is at 540 eV, or 510 in the hybrids and 570 in TASK, and the ageing's trials were at 330.", "film's_making": "The film is modelled by 7 cubic, periodic and stoichiometric cells of 162 atoms, with no surface and no hydrogen of their own. A learned potential cooled each from a melt, at 10 K/ps from 1,900 to 700 K, at no pressure. 1 more of this film's cells was dropped for beginning to crystallise. r²SCAN relaxed the cells to zero pressure, though a cube keeps a shear stress of about 1 GPa, and aged them: it put a vacancy (neutral, and +2) or a proton at each O, or a hydride beside each metal atom, relaxed, undid that and relaxed again, and kept any form that was over 0.04 eV lower with no O–O or metal–metal bond. A wider search can still find lower ones. A sputtered or ALD film isn't made so, and its structure may differ.", "definitions": "The gap is from the highest filled level to the lowest empty one. The former is a localised tail state, so it isn't a Tauc gap. An edge's zero is the electrostatic potential within 0.5 Å of the O nuclei, less the free atom's, as a mean. It depends on the PAW datasets, so only changes between films in one method mean anything. Those aren't band offsets, since the zero moves with O's neighbours, as a core level does. The mass is the mean of three at the conduction band's minimum, with no carriers. The ions' part is harmonic and at fixed strain, and one soft mode can raise it greatly, so a film's is its cells' median. A metal atom is bonded to each O within 2.65 Å for In, 2.4 for Ga and 2.5 for Zn. The number of atoms that a state is spread over is the inverse of the sum of their shares' squares. Bragg strength is the mean of the three largest |⟨exp(ik·r)⟩|², and crystal-like atoms are counted by Steinhardt's q₆, each for the more ordered of the cations and the anions. A cell that passed 0.35 or 25% was dropped.", "known_errors": "In one cell of InGaZnO₄, Γ alone gave gaps within 0.05 eV (1.1%) of this mesh's in r²SCAN, TASK, HSE06, PBE0, DD-RSH-CAM and G₀W₀, and finer meshes raised r²SCAN's ε∞ by 0.4%. G₀W₀'s gap there, at Γ, was 21% wider from HSE06 than from r²SCAN. Before any ageing, eight cells of InGaZnO₄ that were three times as large had mean gaps at Γ 11 ± 4% narrower in r²SCAN and 7 ± 2% in HSE06 than eight of this size (with standard errors). So the gap isn't converged in size, probably since a larger cell holds a deeper tail state. In r²SCAN those cells were 1.3 ± 0.8% denser, and their mean bonds 0.1 to 0.2% longer. For ten cells drawn at random across the films, r²SCAN in VASP (at 600 eV, with its own PAW datasets) gave gaps at Γ 1.2 to 2.7% narrower than our DFT code's, and pressures of 0.8 to 1.1 GPa, which our DFT code's stiffnesses turn into 0.8 to 1.2% more volume. With harder datasets, at 750 eV and Γ alone, one of them had −0.6 GPa.", "lab_check": "Against measured films, r²SCAN's densities of InGaZnO₄, In₂O₃ and Ga₂O₃ were 2.3% off and the peaks of six bond lengths 0.9% (root mean squares), within our bars of 5 and 2%. Ten measured gaps, of eight compositions from In:Ga:Zn 1:0:1 to Ga₂O₃, were compared with the nearest of ours. On average HSE06's were 21% too narrow, which misses our bar of 15%, r²SCAN's 56%, TASK's 25% and those of G₀W₀ on r²SCAN 6%, while HISS's were 8% too wide, DD-PBE0's 9% and DD-RSH-CAM's 34%. A measured gap is an extrapolated onset, which leaves out the tail states that set these. HSE06's changes with composition were off by 18% of the measured changes (0.14 eV), within our bar of 50%. With no bar set, for InGaZnO₄ and Ga₂O₃ the root of DD-PBE0's ε∞ was 3 to 5% under the refractive index at 620 to 980 nm, and that ε∞ with the ions' part was 1 and 10% over the static permittivity. The masses and edges weren't checked.", "cell": 7, "structure_in_r²SCAN": {"cube's_side_Å": 12.7285, "positions_Å": ["In 7.746 0.651 2.064", "In 11.191 0.257 7.154", "In 10.065 6.267 4.087", "In 5.708 2.767 3.383", "In 1.841 1.989 3.275", "In 8.659 1.815 9.180", "In 11.407 7.125 7.338", "In 2.999 11.030 4.459", "In 4.825 4.989 0.317", "In 0.869 1.950 9.443", "In 3.285 4.402 5.091", "In 6.311 10.754 4.216", "In 8.494 4.622 11.348", "In 12.639 4.372 4.887", "In 7.032 10.441 0.448", "In 1.212 8.169 9.776", "In 6.891 7.088 11.606", "In 0.717 9.993 6.499", "In 11.263 2.095 2.520", "In 5.726 5.283 6.771", "In 6.408 2.008 12.405", "In 8.258 4.320 1.812", "In 10.493 9.870 5.580", "In 10.769 11.686 1.446", "In 1.014 5.553 2.336", "In 3.070 7.443 12.456", "In 7.725 11.539 7.473", "In 3.746 5.272 9.482", "In 5.692 12.307 10.545", "In 11.558 4.858 9.620", "Ga 12.451 7.303 0.298", "Ga 6.258 5.773 3.498", "Ga 1.630 1.293 6.183", "Ga 4.044 7.850 4.679", "Ga 11.220 10.101 9.204", "Ga 7.007 2.253 6.559", "Zn 9.903 9.623 12.269", "Zn 1.271 11.986 1.491", "Zn 9.928 1.907 12.543", "Zn 3.982 1.193 0.929", "Zn 8.125 8.225 6.213", "Zn 0.744 7.243 4.825", "Zn 3.517 2.234 11.088", "Zn 4.011 2.604 7.803", "Zn 4.680 9.474 9.866", "Zn 6.253 7.716 8.329", "Zn 7.974 9.547 9.712", "Zn 4.857 0.338 5.551", "Zn 8.715 12.229 11.326", "Zn 8.403 5.651 8.443", "Zn 9.204 7.454 1.015", "Zn 0.730 1.776 12.665", "Zn 10.281 7.416 10.546", "Zn 3.076 7.582 7.450", "Zn 11.799 8.971 2.812", "Zn 1.835 4.647 12.294", "Zn 10.059 3.670 6.924", "Zn 1.414 5.062 7.643", "Zn 1.897 8.974 2.458", "Zn 8.859 9.632 3.015", "Zn 0.319 10.001 12.116", "Zn 9.178 2.907 4.507", "Zn 9.516 12.454 4.458", "Zn 3.178 12.269 8.101", "Zn 11.347 12.646 10.666", "Zn 3.569 10.288 12.405", "Zn 2.207 12.492 11.099", "Zn 11.278 4.299 0.428", "Zn 12.643 11.906 4.019", "Zn 4.706 10.235 6.958", "Zn 5.179 8.356 1.791", "Zn 6.152 3.631 9.633", "O 4.053 6.612 6.040", "O 9.743 0.830 1.500", "O 4.088 0.438 11.791", "O 10.398 2.051 7.935", "O 3.336 5.614 11.438", "O 5.232 7.120 0.240", "O 10.649 10.859 3.616", "O 0.316 0.655 11.033", "O 1.412 8.541 7.689", "O 10.445 11.510 11.986", "O 1.615 0.351 4.583", "O 2.588 0.755 9.492", "O 8.283 3.449 6.137", "O 6.028 4.562 2.063", "O 12.388 8.950 4.854", "O 7.874 2.614 3.061", "O 9.854 9.309 10.184", "O 6.072 1.701 5.121", "O 2.753 5.573 1.133", "O 5.850 3.292 7.556", "O 8.604 6.504 10.236", "O 10.008 7.614 5.798", "O 10.583 4.365 11.321", "O 10.482 1.410 4.401", "O 7.631 11.534 9.824", "O 5.506 4.633 4.783", "O 8.239 2.982 0.033", "O 1.008 7.949 11.919", "O 7.329 12.604 12.712", "O 5.566 5.838 8.779", "O 4.524 2.956 12.683", "O 0.306 3.366 2.909", "O 6.401 8.477 10.119", "O 7.828 12.108 3.628", "O 5.981 11.550 6.296", "O 10.311 4.074 2.096", "O 9.548 11.732 6.328", "O 4.603 12.130 3.868", "O 3.632 2.952 3.585", "O 1.840 5.546 4.245", "O 9.019 10.495 1.302", "O 12.223 11.559 5.894", "O 11.404 9.289 7.529", "O 0.194 5.976 6.443", "O 4.600 11.328 9.038", "O 9.716 1.137 10.807", "O 1.856 11.228 12.489", "O 1.432 2.996 5.446", "O 0.425 3.872 8.857", "O 0.442 1.041 7.540", "O 10.311 5.329 7.985", "O 8.040 8.652 12.502", "O 6.593 1.591 10.379", "O 8.329 5.888 0.376", "O 5.774 1.386 1.710", "O 4.580 8.666 8.000", "O 5.151 7.193 3.356", "O 12.118 10.089 1.091", "O 0.093 5.447 0.344", "O 1.499 10.813 3.044", "O 3.130 8.882 10.837", "O 7.777 9.450 7.737", "O 1.690 2.961 11.435", "O 7.594 0.897 7.669", "O 3.431 1.084 6.774", "O 2.646 11.014 6.576", "O 10.016 7.972 2.692", "O 0.492 7.708 1.946", "O 2.326 8.402 4.316", "O 3.204 4.323 7.208", "O 6.322 4.900 11.404", "O 10.568 4.310 5.111", "O 10.775 7.737 12.454", "O 11.732 2.371 0.428", "O 3.364 8.974 1.184", "O 6.331 9.797 2.278", "O 2.103 1.123 1.337", "O 8.095 5.768 3.477", "O 4.179 3.251 9.632", "O 12.375 0.151 2.320", "O 2.189 6.440 8.880", "O 7.382 6.617 7.047", "O 8.131 3.844 9.369", "O 12.115 6.097 3.716", "O 8.126 9.530 4.786", "O 10.967 11.887 8.932", "O 4.660 9.562 4.991", "O 0.043 9.908 10.196", "O 11.934 6.969 9.492", "O 5.382 10.597 11.864"], "greatest_shear_stress_from_being_held_cubic_GPa": 1.0}, "network_in_r²SCAN": {"percent_of_atoms_by_their_number_of_bonds": {"In": {"4": 3, "5": 50, "6": 43, "7": 3}, "Ga": {"4": 100}, "Zn": {"4": 75, "5": 22, "6": 3}, "O": {"3": 22, "4": 77, "6": 1}}, "bonds'_quartiles_Å": {"In–O": [2.109, 2.165, 2.23], "Ga–O": [1.824, 1.846, 1.864], "Zn–O": [1.948, 1.99, 2.049]}, "percent_of_linked_polyhedra_that_share": {"a corner": 80, "an edge": 19, "a face": 1}, "radius_of_a_cell's_widest_void_to_the_nuclei_Å": 2.4, "Bragg_strength": 0.19, "percent_of_crystal-like_atoms": 7, "mean_Bader_charges_e": {"In": 1.92, "Ga": 1.92, "Zn": 1.3, "O": -1.29}}, "edge_states_in_HSE06": {"highest_filled": {"atoms_that_it_is_spread_over": 31, "percent_on": {"In": 2, "Ga": 0, "Zn": 15, "O": 83}}, "lowest_empty": {"atoms_that_it_is_spread_over": 145, "percent_on": {"In": 27, "Ga": 3, "Zn": 21, "O": 49}}}, "warnings_on_these_values": ["permittivities: soft_polar_mode"], "values": {"gap, in eV": {"r²SCAN": 1.12, "TASK": 2.02, "HSE06": 2.21, "HISS": 3.11, "DD-PBE0": 2.95, "DD-RSH-CAM": 3.76, "G₀W₀ on r²SCAN": 2.55}, "valence edge against a reference at the O atoms, in eV": {"r²SCAN": -10.24, "TASK": -10.75, "HSE06": -11.07, "HISS": -12.08, "DD-PBE0": -11.52, "DD-RSH-CAM": -12.37}, "conduction edge against a reference at the O atoms, in eV": {"r²SCAN": -9.12, "TASK": -8.74, "HSE06": -8.86, "HISS": -8.98, "DD-PBE0": -8.57, "DD-RSH-CAM": -8.61}, "electron's effective mass, in m₀": {"r²SCAN": 0.202, "TASK": 0.259, "HSE06": 0.234}, "optical permittivity ε∞": {"r²SCAN": 4.41, "DD-PBE0": 3.93}, "ions' part of the static permittivity": {"r²SCAN": 11.1}, "density, in g/cm³": {"r²SCAN": 6.17}, "mean In–O bond, in Å": {"r²SCAN": 2.184}, "mean Ga–O bond, in Å": {"r²SCAN": 1.847}, "mean Zn–O bond, in Å": {"r²SCAN": 2.019}, "mean number of bonds of In": {"r²SCAN": 5.47}, "mean number of bonds of Ga": {"r²SCAN": 4.0}, "mean number of bonds of Zn": {"r²SCAN": 4.28}, "mean number of bonds of O": {"r²SCAN": 3.8}}, "ageing_in_r²SCAN": {"trials": 342, "of_which_lowered_the_cell": 0, "lower_forms_taken": 0, "each_cell's_fall_in_energy_eV": [0.0], "like_trials_afterwards_at_random_sites": 24, "falls_of_over_0.04_eV_in_those": []}, "note_on_the_runs": "A run of the ageing, or of its test, holds dozens to hundreds of relaxations, of which only the longest gives the steps and atoms below. A figure in a warning there is one run's.", "run_times": ["anneals by molecular dynamics, and relaxations with a learned potential, and not DFT, 7 runs (162 atoms): 118 to 1,031 s each on one shared H100.", "r²SCAN relaxation of the atoms and the volume, in our DFT code (162 atoms): 70 s on 16 vCPUs (AMD EPYC).", "r²SCAN relaxations that age the cell, in our DFT code (163 atoms): 1,194 s on one H200.", "permittivities by perturbation theory, in r²SCAN and then DD-PBE0, in our DFT code (162 atoms): 162 s on one H200.", "single points in r²SCAN, TASK, HSE06, HISS, DD-PBE0, DD-RSH-CAM, with the search for lower states, in our DFT code (162 atoms): 177 s on one H200.", "G₀W₀ on r²SCAN, in our DFT code (162 atoms): 37 s on one H200.", "effective masses by perturbation theory, in r²SCAN, TASK and HSE06, in our DFT code (162 atoms): 21 s on one H200.", "r²SCAN relaxations that test the cell's ageing, in our DFT code (161 atoms): 118 s on one H200."]}